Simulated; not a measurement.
{"series": "Loss of X from TeHX as a radical, in the gas", "what_changes": "the ligand X", "about": "These values are gathered from the members' own records, and the series may have further members that aren't given here. A pair of members is compared in the methods that have both. The methods disagree on it if two put it in opposite orders, each by more than any stated margin, and it's otherwise too close to tell if one is within that margin. Signs are counted likewise. A percentage is null where the mean size is within the margin. Agreement between methods doesn't show that they're right.", "quantities": [{"quantity": "the reaction's enthalpy at 298 K, in kJ/mol", "methods_and_checks": ["Single points, in Gaussian bases, on PBE0-D3(BJ) structures, with shared vibrational and spin–orbit terms. CCSD(T) is in a triple-zeta basis, with MP2's correction to quadruple zeta. A member may never have been made. The check that follows covers only the members that are marked as within it. On 36 measured main-group bond enthalpies (nearly all to H, halogens or alkyls, and none of them to Ga or In), ωB97M-V is off by a mean of 10 kJ/mol (3.1%), and passes the marks that were set beforehand."], "members": [{"member": "TeHMe (X = Me)", "note": "It's within the check. TeH has a degenerate ground state, whose spin–orbit lowering (about 22 kJ/mol to first order) is treated only roughly, and may be missed in part or wholly. Every method shares that error.", "ωB97M-V": 216.7, "PBE0-D3(BJ)": 219.0, "r²SCAN-D4": 201.9, "ωB97M(2)": 225.2, "CCSD(T)": 219.4}, {"member": "TeHEt (X = Et)", "note": "It's within the check. TeH has a degenerate ground state, whose spin–orbit lowering (about 22 kJ/mol to first order) is treated only roughly, and may be missed in part or wholly. Every method shares that error.", "ωB97M-V": 207.4, "PBE0-D3(BJ)": 208.5, "r²SCAN-D4": 191.9, "ωB97M(2)": 218.7, "CCSD(T)": 215.2}, {"member": "TeH(nPr) (X = nPr, propyl)", "note": "It's within the check. TeH has a degenerate ground state, whose spin–orbit lowering (about 22 kJ/mol to first order) is treated only roughly, and may be missed in part or wholly. Every method shares that error.", "ωB97M-V": 210.0, "PBE0-D3(BJ)": 211.5, "r²SCAN-D4": 194.5, "ωB97M(2)": 221.3, "CCSD(T)": 218.2}, {"member": "TeH(iPr) (X = iPr, isopropyl)", "note": "It's within the check. TeH has a degenerate ground state, whose spin–orbit lowering (about 22 kJ/mol to first order) is treated only roughly, and may be missed in part or wholly. Every method shares that error.", "ωB97M-V": 198.2, "PBE0-D3(BJ)": 197.3, "r²SCAN-D4": 181.4, "ωB97M(2)": 212.1, "CCSD(T)": 210.3}, {"member": "TeH(iBu) (X = iBu, isobutyl)", "note": "It's within the check. TeH has a degenerate ground state, whose spin–orbit lowering (about 22 kJ/mol to first order) is treated only roughly, and may be missed in part or wholly. Every method shares that error.", "ωB97M-V": 212.5, "PBE0-D3(BJ)": 214.1, "r²SCAN-D4": 196.7, "ωB97M(2)": 223.4, "CCSD(T)": 220.2}, {"member": "TeH(tBu) (X = tBu, tert-butyl)", "note": "It's within the check. TeH has a degenerate ground state, whose spin–orbit lowering (about 22 kJ/mol to first order) is treated only roughly, and may be missed in part or wholly. Every method shares that error.", "ωB97M-V": 192.2, "PBE0-D3(BJ)": 187.6, "r²SCAN-D4": 172.6, "ωB97M(2)": 207.7, "CCSD(T)": 207.0}, {"member": "TeH(CF3) (X = CF3, trifluoromethyl)", "note": "It's within the check. TeH has a degenerate ground state, whose spin–orbit lowering (about 22 kJ/mol to first order) is treated only roughly, and may be missed in part or wholly. Every method shares that error.", "ωB97M-V": 212.9, "PBE0-D3(BJ)": 203.1, "r²SCAN-D4": 197.2, "ωB97M(2)": 216.1, "CCSD(T)": 212.5}, {"member": "TeH(vinyl) (X = vinyl, vinyl)", "note": "TeH has a degenerate ground state, whose spin–orbit lowering (about 22 kJ/mol to first order) is treated only roughly, and may be missed in part or wholly. Every method shares that error.", "ωB97M-V": 250.1, "PBE0-D3(BJ)": 253.3, "r²SCAN-D4": 238.3, "ωB97M(2)": 260.6, "CCSD(T)": 255.5}, {"member": "TeHPh (X = Ph)", "note": "TeH has a degenerate ground state, whose spin–orbit lowering (about 22 kJ/mol to first order) is treated only roughly, and may be missed in part or wholly. Every method shares that error.", "ωB97M-V": 259.8, "PBE0-D3(BJ)": 258.7, "r²SCAN-D4": 240.3, "ωB97M(2)": 271.5, "CCSD(T)": 265.4}, {"member": "TeH(SiH3) (X = SiH3, silyl)", "note": "It's within the check. TeH has a degenerate ground state, whose spin–orbit lowering (about 22 kJ/mol to first order) is treated only roughly, and may be missed in part or wholly. Every method shares that error.", "ωB97M-V": 258.0, "PBE0-D3(BJ)": 258.1, "r²SCAN-D4": 247.5, "ωB97M(2)": 264.7, "CCSD(T)": 258.9}, {"member": "TeH(SiMe3) (X = SiMe3, trimethylsilyl)", "note": "It's within the check. TeH has a degenerate ground state, whose spin–orbit lowering (about 22 kJ/mol to first order) is treated only roughly, and may be missed in part or wholly. Every method shares that error.", "ωB97M-V": 284.6, "PBE0-D3(BJ)": 280.0, "r²SCAN-D4": 269.7, "ωB97M(2)": 290.8, "CCSD(T)": 285.5}, {"member": "TeHF (X = F)", "note": "It's within the check. TeH has a degenerate ground state, whose spin–orbit lowering (about 22 kJ/mol to first order) is treated only roughly, and may be missed in part or wholly. Every method shares that error.", "ωB97M-V": 331.1, "PBE0-D3(BJ)": 324.4, "r²SCAN-D4": 331.4, "ωB97M(2)": 332.1, "CCSD(T)": 325.9}, {"member": "TeHCl (X = Cl)", "note": "It's within the check. TeH has a degenerate ground state, whose spin–orbit lowering (about 22 kJ/mol to first order) is treated only roughly, and may be missed in part or wholly. Every method shares that error.", "ωB97M-V": 244.0, "PBE0-D3(BJ)": 249.0, "r²SCAN-D4": 246.2, "ωB97M(2)": 244.0, "CCSD(T)": 237.1}, {"member": "TeHBr (X = Br)", "note": "It's within the check. TeH has a degenerate ground state, whose spin–orbit lowering (about 22 kJ/mol to first order) is treated only roughly, and may be missed in part or wholly. Every method shares that error.", "ωB97M-V": 189.7, "PBE0-D3(BJ)": 205.8, "r²SCAN-D4": 203.1, "ωB97M(2)": 200.9, "CCSD(T)": 196.2}, {"member": "TeHI (X = I)", "note": "It's within the check. TeH has a degenerate ground state, whose spin–orbit lowering (about 22 kJ/mol to first order) is treated only roughly, and may be missed in part or wholly. Every method shares that error.", "ωB97M-V": 142.4, "PBE0-D3(BJ)": 162.3, "r²SCAN-D4": 155.5, "ωB97M(2)": 157.0, "CCSD(T)": 153.1}, {"member": "TeH(NCO) (X = NCO, isocyanato)", "note": "TeH has a degenerate ground state, whose spin–orbit lowering (about 22 kJ/mol to first order) is treated only roughly, and may be missed in part or wholly. Every method shares that error.", "ωB97M-V": 231.7, "PBE0-D3(BJ)": 238.5, "r²SCAN-D4": 227.3, "ωB97M(2)": 242.3, "CCSD(T)": 234.2}, {"member": "TeH(NHMe) (X = NHMe, methylamido)", "note": "TeH has a degenerate ground state, whose spin–orbit lowering (about 22 kJ/mol to first order) is treated only roughly, and may be missed in part or wholly. Every method shares that error.", "ωB97M-V": 183.8, "PBE0-D3(BJ)": 182.8, "r²SCAN-D4": 169.6, "ωB97M(2)": 195.2, "CCSD(T)": 190.2}, {"member": "TeH(NHtBu) (X = NHtBu, tert-butylamido)", "note": "TeH has a degenerate ground state, whose spin–orbit lowering (about 22 kJ/mol to first order) is treated only roughly, and may be missed in part or wholly. Every method shares that error.", "ωB97M-V": 189.2, "PBE0-D3(BJ)": 188.7, "r²SCAN-D4": 174.7, "ωB97M(2)": 200.9, "CCSD(T)": 196.1}, {"member": "TeH(NMe2) (X = NMe2, dimethylamido)", "note": "TeH has a degenerate ground state, whose spin–orbit lowering (about 22 kJ/mol to first order) is treated only roughly, and may be missed in part or wholly. Every method shares that error.", "ωB97M-V": 161.5, "PBE0-D3(BJ)": 159.3, "r²SCAN-D4": 145.2, "ωB97M(2)": 175.6, "CCSD(T)": 172.3}, {"member": "TeH(NEtMe) (X = NEtMe, ethylmethylamido)", "note": "TeH has a degenerate ground state, whose spin–orbit lowering (about 22 kJ/mol to first order) is treated only roughly, and may be missed in part or wholly. Every method shares that error.", "ωB97M-V": 159.7, "PBE0-D3(BJ)": 158.3, "r²SCAN-D4": 143.6, "ωB97M(2)": 174.0, "CCSD(T)": 171.4}, {"member": "TeH(NEt2) (X = NEt2, diethylamido)", "note": "TeH has a degenerate ground state, whose spin–orbit lowering (about 22 kJ/mol to first order) is treated only roughly, and may be missed in part or wholly. Every method shares that error.", "ωB97M-V": 156.9, "PBE0-D3(BJ)": 155.8, "r²SCAN-D4": 140.5, "ωB97M(2)": 171.0, "CCSD(T)": 169.0}, {"member": "TeH(NiPr2) (X = NiPr2, diisopropylamido)", "note": "TeH has a degenerate ground state, whose spin–orbit lowering (about 22 kJ/mol to first order) is treated only roughly, and may be missed in part or wholly. Every method shares that error.", "ωB97M-V": 155.7, "PBE0-D3(BJ)": 155.2, "r²SCAN-D4": 136.2, "ωB97M(2)": 167.6, "CCSD(T)": 164.0}, {"member": "TeH(hmds) (X = hmds, bis(trimethylsilyl)amido)", "note": "TeH has a degenerate ground state, whose spin–orbit lowering (about 22 kJ/mol to first order) is treated only roughly, and may be missed in part or wholly. Every method shares that error.", "ωB97M-V": 224.8, "PBE0-D3(BJ)": 223.0, "r²SCAN-D4": 203.7, "ωB97M(2)": 237.6, "CCSD(T)": 234.5}, {"member": "TeH(OH) (X = OH, hydroxo)", "note": "TeH has a degenerate ground state, whose spin–orbit lowering (about 22 kJ/mol to first order) is treated only roughly, and may be missed in part or wholly. Every method shares that error.", "ωB97M-V": 245.5, "PBE0-D3(BJ)": 243.0, "r²SCAN-D4": 241.4, "ωB97M(2)": 253.6, "CCSD(T)": 247.2}, {"member": "TeH(OMe) (X = OMe, methoxo)", "note": "TeH has a degenerate ground state, whose spin–orbit lowering (about 22 kJ/mol to first order) is treated only roughly, and may be missed in part or wholly. Every method shares that error.", "ωB97M-V": 191.1, "PBE0-D3(BJ)": 185.4, "r²SCAN-D4": 180.3, "ωB97M(2)": 204.1, "CCSD(T)": 202.8}, {"member": "TeH(OEt) (X = OEt, ethoxo)", "note": "TeH has a degenerate ground state, whose spin–orbit lowering (about 22 kJ/mol to first order) is treated only roughly, and may be missed in part or wholly. Every method shares that error.", "ωB97M-V": 192.7, "PBE0-D3(BJ)": 186.9, "r²SCAN-D4": 182.0, "ωB97M(2)": 207.2, "CCSD(T)": 206.5}, {"member": "TeH(OtBu) (X = OtBu, tert-butoxo)", "note": "TeH has a degenerate ground state, whose spin–orbit lowering (about 22 kJ/mol to first order) is treated only roughly, and may be missed in part or wholly. Every method shares that error.", "ωB97M-V": 200.1, "PBE0-D3(BJ)": 195.5, "r²SCAN-D4": 189.4, "ωB97M(2)": 213.2, "CCSD(T)": 211.9}, {"member": "TeH(OSiMe3) (X = OSiMe3, trimethylsiloxo)", "note": "TeH has a degenerate ground state, whose spin–orbit lowering (about 22 kJ/mol to first order) is treated only roughly, and may be missed in part or wholly. Every method shares that error.", "ωB97M-V": 254.2, "PBE0-D3(BJ)": 248.8, "r²SCAN-D4": 240.4, "ωB97M(2)": 265.9, "CCSD(T)": 264.0}, {"member": "TeH(SH) (X = SH, sulfanyl)", "note": "TeH has a degenerate ground state, whose spin–orbit lowering (about 22 kJ/mol to first order) is treated only roughly, and may be missed in part or wholly. Every method shares that error.", "ωB97M-V": 208.1, "PBE0-D3(BJ)": 216.2, "r²SCAN-D4": 208.9, "ωB97M(2)": 212.8, "CCSD(T)": 206.4}, {"member": "TeH(SMe) (X = SMe, methanethiolato)", "note": "TeH has a degenerate ground state, whose spin–orbit lowering (about 22 kJ/mol to first order) is treated only roughly, and may be missed in part or wholly. Every method shares that error.", "ωB97M-V": 197.0, "PBE0-D3(BJ)": 204.8, "r²SCAN-D4": 197.6, "ωB97M(2)": 204.4, "CCSD(T)": 199.8}], "agreement": {"margin": 4.0, "all methods": {"on_each_member's_sign": {"agree": 30, "disagree": 0}, "on_each_pair's_order": {"agree": 351, "disagree": 35, "too_close_to_tell": 49}}, "PBE0-D3(BJ) against ωB97M-V": {"on_each_member's_sign": {"agree": 30, "disagree": 0}, "on_each_pair's_order": {"agree": 388, "disagree": 7, "too_close_to_tell": 40}, "mean_difference": 0.443, "mean_absolute_difference_as_percent_of_the_mean_size": 2.1, "mean_absolute_difference_in_changes_between_members_as_percent_of_their_mean_size": 14.7}, "r²SCAN-D4 against ωB97M-V": {"on_each_member's_sign": {"agree": 30, "disagree": 0}, "on_each_pair's_order": {"agree": 372, "disagree": 19, "too_close_to_tell": 44}, "mean_difference": -10.4, "mean_absolute_difference_as_percent_of_the_mean_size": 5.9, "mean_absolute_difference_in_changes_between_members_as_percent_of_their_mean_size": 20.8}, "ωB97M(2) against ωB97M-V": {"on_each_member's_sign": {"agree": 30, "disagree": 0}, "on_each_pair's_order": {"agree": 394, "disagree": 0, "too_close_to_tell": 41}, "mean_difference": 10.3, "mean_absolute_difference_as_percent_of_the_mean_size": 4.9, "mean_absolute_difference_in_changes_between_members_as_percent_of_their_mean_size": 9.5}, "CCSD(T) against ωB97M-V": {"on_each_member's_sign": {"agree": 30, "disagree": 0}, "on_each_pair's_order": {"agree": 384, "disagree": 3, "too_close_to_tell": 48}, "mean_difference": 6.3, "mean_absolute_difference_as_percent_of_the_mean_size": 3.4, "mean_absolute_difference_in_changes_between_members_as_percent_of_their_mean_size": 13.7}}}, {"quantity": "the length of the bond that breaks, in Å", "methods_and_checks": ["Relaxed in PBE0-D3(BJ), in the DFT code. On 33 measured gas-phase bond lengths, PBE0-D3(BJ) is off by a mean of 0.009 Å (0.5%), and passes the marks that were set beforehand."], "members": [{"member": "TeHMe (X = Me)", "PBE0-D3(BJ)": 2.141}, {"member": "TeHEt (X = Et)", "PBE0-D3(BJ)": 2.153}, {"member": "TeH(nPr) (X = nPr, propyl)", "PBE0-D3(BJ)": 2.157}, {"member": "TeH(iPr) (X = iPr, isopropyl)", "PBE0-D3(BJ)": 2.171}, {"member": "TeH(iBu) (X = iBu, isobutyl)", "PBE0-D3(BJ)": 2.161}, {"member": "TeH(tBu) (X = tBu, tert-butyl)", "PBE0-D3(BJ)": 2.189}, {"member": "TeH(CF3) (X = CF3, trifluoromethyl)", "PBE0-D3(BJ)": 2.173}, {"member": "TeH(vinyl) (X = vinyl, vinyl)", "PBE0-D3(BJ)": 2.094}, {"member": "TeHPh (X = Ph)", "PBE0-D3(BJ)": 2.116}, {"member": "TeH(SiH3) (X = SiH3, silyl)", "PBE0-D3(BJ)": 2.495}, {"member": "TeH(SiMe3) (X = SiMe3, trimethylsilyl)", "PBE0-D3(BJ)": 2.519}, {"member": "TeHF (X = F)", "PBE0-D3(BJ)": 1.909}, {"member": "TeHCl (X = Cl)", "PBE0-D3(BJ)": 2.332}, {"member": "TeHBr (X = Br)", "PBE0-D3(BJ)": 2.485}, {"member": "TeHI (X = I)", "PBE0-D3(BJ)": 2.687}, {"member": "TeH(NCO) (X = NCO, isocyanato)", "PBE0-D3(BJ)": 2.007}, {"member": "TeH(NHMe) (X = NHMe, methylamido)", "PBE0-D3(BJ)": 2.013}, {"member": "TeH(NHtBu) (X = NHtBu, tert-butylamido)", "PBE0-D3(BJ)": 2.014}, {"member": "TeH(NMe2) (X = NMe2, dimethylamido)", "PBE0-D3(BJ)": 2.016}, {"member": "TeH(NEtMe) (X = NEtMe, ethylmethylamido)", "PBE0-D3(BJ)": 2.022}, {"member": "TeH(NEt2) (X = NEt2, diethylamido)", "PBE0-D3(BJ)": 2.016}, {"member": "TeH(NiPr2) (X = NiPr2, diisopropylamido)", "PBE0-D3(BJ)": 2.009}, {"member": "TeH(hmds) (X = hmds, bis(trimethylsilyl)amido)", "PBE0-D3(BJ)": 2.028}, {"member": "TeH(OH) (X = OH, hydroxo)", "PBE0-D3(BJ)": 1.964}, {"member": "TeH(OMe) (X = OMe, methoxo)", "PBE0-D3(BJ)": 1.957}, {"member": "TeH(OEt) (X = OEt, ethoxo)", "PBE0-D3(BJ)": 1.955}, {"member": "TeH(OtBu) (X = OtBu, tert-butoxo)", "PBE0-D3(BJ)": 1.958}, {"member": "TeH(OSiMe3) (X = OSiMe3, trimethylsiloxo)", "PBE0-D3(BJ)": 1.95}, {"member": "TeH(SH) (X = SH, sulfanyl)", "PBE0-D3(BJ)": 2.378}, {"member": "TeH(SMe) (X = SMe, methanethiolato)", "PBE0-D3(BJ)": 2.366}]}]}